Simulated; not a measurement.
{"formula": "Hf4MnRu3", "space_group": "Pmmm", "property": "magnetic ground state among collinear orders", "method": {"name": "r²SCAN", "program": "dft", "known_error": "On metals of V to Ni other than oxides and halides in our tests, it told rightly whether a magnet has a net moment or is an antiferromagnet in 82 of 96, made strong magnets' net moments 14% too large on average, and gave moments to 13 of 22 that have no magnetic order. Its competing phases and elements may have used any of our builds. Put on one zero, their energies agreed within 0.13 meV per atom in nine of ten, but about one magnetic run in fifty ended in another state."}, "notes": ["The moments are spins alone, and a site's is that within a sphere whose radius is about 0.4 of its atom's shortest bond.", "Moments that are too large can reverse the polarisation's sign, as they do in iron.", "The values leave out spin–orbit coupling.", "In our tests r²SCAN made most magnetic metals' net moments too large, a few by over half. A weak moment can be several times too large, and even a large one may not be real."], "caution": "Some of these results are doubtful; see the notes after them.", "structure": {"cell": {"a": 3.205, "b": 4.549, "c": 9.072}, "sites": [["Hf", "1a", 0, 0, 0], ["Hf", "1c", 0, 0, 0.5], ["Hf", "2r", 0, 0.5, 0.2432], ["Mn", "1f", 0.5, 0.5, 0], ["Ru", "1h", 0.5, 0.5, 0.5], ["Ru", "2s", 0.5, 0, 0.2501]], "relaxed_in": "r²SCAN", "starting_structure": "a calculated one from the Alexandria database"}, "values": {"magnetic_order": "ferromagnetic", "kind_of_order_is_decided_in_this_method": false, "net_moment_μB_per_formula_unit": 0.08, "magnetisation_T": 0.007, "site_moments_μB": {"Mn": 0.17}, "spin_polarisation_at_fermi_level_percent": -20}, "ground_state": {"method": "r²SCAN", "program": "dft", "energy_above_hull_meV_per_atom": 37}, "notes_on_the_results": {"notes": ["The polarisation is averaged over about 0.1 eV, and is negative since it favours the minority spin.", "The magnetic order is undecided, since the lowest states are too close to rank with confidence. The values are for one of them. DFT often gives a metal weak moments that the real one lacks, so this one's may not be real.", "No state is clearly lower than this one, of those found from 18 collinear starts. With the two compared states relaxed and with the full k-points, the best other state, which has no moments, lies 0.6 meV per Mn higher. One rougher run, whose opposed spins are slight within the atomic spheres, ended level with parallel spins, and isn't counted among the other states."]}}